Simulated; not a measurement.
{"step": "SiIN(C(CH3)(NCH3))(CH3)* → SiN(C(CH3)(NCH3))(CH3)* + I*", "face": "CoSi₂(111)", "about": "Part of a network of reactions for the thermal atomic layer deposition of CoSi2 on itself. The slab was cut from the crystal at rev-vdW-DF2's lattice (a = 5.349 Å), and is 10.7 Å thick, with its lowest 50% of atoms held and Si outermost. In rev-vdW-DF2 it had the lowest surface energy of 18 endings of 9 low-index faces that aren't polar, each in its smallest cell, at chemical potentials midway between those of the film's equilibria with its two neighbouring solids. In rev-vdW-DF2's tests of this slab with Cl, CO and an adatom, a finer k-mesh than the energies' moved an energy of adsorption by up to 0.02 eV (1.6%), a wider cell (where the site was the same) by 0.01 eV (1.2%), and more held layers by 0.09 eV (7.5%), where the percentages are of those energies' mean size.", "method": "Plane-wave PAW DFT in our DFT code. rev-vdW-DF2 made the structures and vibrations, from starts that learned potentials proposed, and r²SCAN+rVV10, optB88-vdW and RPBE are single points on those structures. optB88-vdW is close kin to rev-vdW-DF2, so their agreement shows little, and RPBE has no dispersion, so it binds large fragments too weakly. A star marks what is adsorbed. Each fragment is alone in its cell on a clean face, where a film that grows is crowded and rough. Energies are electronic, with no zero-point energy unless they say so. The slab is Co36Si72, with its lowest 54 atoms held, in a cell of 1.12 nm² by 30 Å, with a dipole correction. Its k-mesh is 2×2 shifted for structures and 3×3 shifted for energies, which are extrapolated from a Gaussian smearing of 0.2 eV. Each energy had a search for lower electronic states. rev-vdW-DF2's also tested for a magnet, and the other methods have spin only where it found one. Wavenumbers are with the slab held still, so by the reduced mass the stretch of a bond to one of its atoms is too low, by up to about half where that atom is much the lighter. Reactants and products are each at their lowest found, and apart, from runs that aren't among those timed here. Atoms count as bonded within 1.22 times the sum of their covalent radii plus 0.1 Å, and hollows of different stacking aren't told apart.", "search": "The learned potential PET-MAD began 18 scans and 40 guesses with the bonds half made, and refined the lowest, which it also tried at 24 other places. Another learned potential climbed from 32 copies of the lowest tops. DFT tried 3 of the lowest paths, and a lower one may exist. Moves between sites and conformers are taken to be faster than the step. One calculator jumped between all these structures, which is the likely cause of any warning on its trajectory's energy.", "known_errors": ["Against 15 barriers of small molecules on Ru, Rh, Ir and NiAl, derived from measurements (three are those of functionals that match molecular beams, one of them RPBE), the mean absolute error was 0.41 eV (46% of the mean size) in rev-vdW-DF2, 0.50 (55%) in r²SCAN+rVV10, 0.35 (39%) in optB88-vdW and 0.16 (18%) in RPBE. On average rev-vdW-DF2 put the 7 from the gas 0.56 eV (77%) too low, the 5 splittings on the surface 0.29 eV (31%) too low and the 3 recombinations 0.28 eV (22%) too high. In rev-vdW-DF2, 29 differences between them of over 0.2 eV (0.87 on average) were 58% off, and 86% had the right sign. So rev-vdW-DF2 missed our pass mark (0.2 eV and 25%, with differences under 50% off and 85% right in sign). RPBE met it. Trends between faces are barely tested. No measured case had a halogen, a precursor or a large ligand, or was on Mo or a silicide.", "A random 162 steps were searched again on PET-MAD alone, about three times as hard and from another seed. In rev-vdW-DF2 its top was over 0.1 eV lower (about 14% of a typical barrier) in 24, and that much higher in 11. Only 10 of the lower ones were converged saddles that lead to the products, and those were at most 0.5 eV lower.", "As a test of the program alone, VASP made r²SCAN+rVV10 single points on the same structures for 1099 steps of smaller fragments without spin. Its barriers differed from our DFT code's by a mean 0.004 eV (0.6% of their mean size), and by at most 0.03."], "outcome": "The top is a saddle that was converged on DFT's forces, with a negative curvature along its mode. DFT relaxations from its two sides gave the structures before and after it. Those could stop at 0.05 eV/Å, so either may be a shelf and no true minimum.", "top_above_the_reactants_eV": {"rev-vdW-DF2": 0.7, "r²SCAN+rVV10": 0.72, "optB88-vdW": 0.77, "RPBE": 0.71, "range": "0.07 eV, 10% of their mean size (0.07 eV without RPBE)"}, "reaction_energy_eV": {"rev-vdW-DF2": -0.4, "r²SCAN+rVV10": -0.62, "optB88-vdW": -0.21, "RPBE": -0.69, "range": "0.48 eV, 100% of their mean size (0.41 eV without RPBE)", "signs": "agree"}, "rates": {"about": "By transition-state theory, at kT/h over the highest in free energy of the top and the two sides, with no tunnelling, diffusion or count of equivalent paths. Where two fragments meet, a constant is per site, and is to be multiplied by both coverages. The adsorbate's atoms vibrate harmonically on a rigid slab, with imaginary modes and those under 50 cm⁻¹ raised to that, which understates the entropy of what is loosely bound.", "°C": [200, 300, 400], "forward": {"rev-vdW-DF2_zero_point_change_to_the_top_eV": -0.02, "rev-vdW-DF2_prefactor_over_the_top_at_300_°C_per_s": "6.7e+12", "log10_rate_constant_per_s": {"rev-vdW-DF2": [5.6, 6.9, 7.8], "r²SCAN+rVV10": [5.3, 6.7, 7.6], "optB88-vdW": [4.8, 6.3, 7.3], "RPBE": [5.5, 6.8, 7.7], "range": [0.8, 0.6, 0.5], "range_without_RPBE": [0.8, 0.6, 0.5]}}, "backward": {"rev-vdW-DF2_zero_point_change_to_the_top_eV": -0.02, "rev-vdW-DF2_prefactor_over_the_top_at_300_°C_per_s": "2.8e+12", "log10_rate_constant_per_s": {"rev-vdW-DF2": [1.0, 3.0, 4.4], "r²SCAN+rVV10": [-1.7, 0.8, 2.5], "optB88-vdW": [2.2, 4.0, 5.3], "RPBE": [-2.3, 0.3, 2.1], "range": [4.5, 3.7, 3.2], "range_without_RPBE": [3.9, 3.2, 2.8]}}}, "in_rev-vdW-DF2": {"apart": {"SiIN(C(CH3)(NCH3))(CH3)*": "N to 1 Si; Si to 1 Co and 2 Si", "SiN(C(CH3)(NCH3))(CH3)*": "N to 1 Si; Si to 3 Co and 4 Si", "I*": "I to 1 Co and 1 Si"}, "along_the_path": {"before": {"eV_against_the_top_on_the_structures_mesh": -0.69, "parting_Si16–I17_Å": 2.51, "bonded": "N to 1 Si; Si to 1 Co and 2 Si"}, "top": {"eV_against_the_top_on_the_structures_mesh": 0.0, "parting_Si16–I17_Å": 3.16, "bonded": "N to 1 Si; Si to 1 Co and 2 Si; I to 1 Co and 1 Si"}, "after": {"eV_against_the_top_on_the_structures_mesh": -0.21, "parting_Si16–I17_Å": 4.08, "bonded": "N to 1 Si; Si to 1 Co and 2 Si; I to 1 Co and 1 Si"}}, "at_the_top": {"bonds_to_the_slab_Å": {"N5–Si(s)": [1.94], "Si16–Co(s)": [2.15], "Si16–Si(s)": [2.3, 2.85], "I17–Co(s)": [2.72], "I17–Si(s)": [2.98]}, "own_bonds_Å": {"C1–N5": 1.47, "N5–C6": 1.33, "C6–C7": 1.5, "C6–N11": 1.35, "N11–C12": 1.47, "N11–Si16": 1.79}, "bader_charge_e": -0.31, "bader_charges_e": {"C1": 0.3, "N5": -1.34, "C6": 1.02, "C7": 0.02, "N11": -1.43, "C12": 0.32, "Si16": 0.83, "I17": -0.3}, "work_function_eV": {"clean": 5.15, "with_it": 3.33}, "d_band_centre_of_the_bonded_atoms_when_clean_eV": -1.26, "largest_move_of_a_slab_atom_Å": 0.26, "wavenumbers_cm-1": "28i 31 38 47 76 89 94 117 163 172 199 220 239 260 289 320 368 432 476 530 556 661 839 957 1004 1026 1087 1094 1112 1135 1162 1347 1362 1374 1410 1412 1425 1440 1447 1452 1464 1507 2907 2934 2948 2979 3000 3021 3021 3029 3062", "structure_Å": "C1 0.00 0.00 2.61; H2 0.72 0.80 2.38; H3 -0.22 0.00 3.69; H4 -0.93 0.22 2.07; N5 0.48 -1.31 2.16; C6 1.18 -2.03 3.04; C7 1.78 -1.38 4.25; H8 1.98 -0.32 4.06; H9 2.72 -1.86 4.53; H10 1.10 -1.44 5.12; N11 1.40 -3.35 2.83; C12 2.25 -4.11 3.75; H13 3.31 -3.80 3.67; H14 2.21 -5.17 3.45; H15 1.91 -4.03 4.79; Si16 0.77 -4.29 1.44; I17 -1.10 -6.74 2.16; Si(s) 0.39 -1.59 0.24; Co(s) 0.34 -3.74 -0.59; Si(s) 2.42 -5.06 0.04; Si(s) -1.56 -4.85 -0.09; Co(s) -1.44 -7.09 -0.51"}}, "run_times": ["a search for a fragment's poses with the learned potential PET-MAD (125 atoms): 1,318 s on 16 vCPUs (Intel Xeon).", "a search for a step's saddles with the learned potential PET-MAD (125 atoms): 1,934 s on 16 vCPUs (Intel Xeon).", "rev-vdW-DF2 search for a saddle and its ends in our DFT code, with the learned potential PET-MAD choosing the steps, 2 runs (125 atoms): 734 to 1,177 s each on 16 vCPUs (AMD EPYC, Intel Xeon).", "rev-vdW-DF2 relaxation of a slab in our DFT code (108 atoms): 32 s on 16 vCPUs (AMD EPYC).", "rev-vdW-DF2 single point on a slab in our DFT code, with a search for lower electronic states, 3 runs (108 to 125 atoms): 27 to 610 s each on 16 vCPUs (AMD EPYC).", "r²SCAN+rVV10 single point on a slab in our DFT code, with a search for lower electronic states, 2 runs (108 to 125 atoms): 159 to 235 s each on 16 vCPUs (AMD EPYC).", "optB88-vdW single point on a slab in our DFT code, with a search for lower electronic states, 2 runs (108 to 125 atoms): 43 to 94 s each on 16 vCPUs (AMD EPYC).", "RPBE single point on a slab in our DFT code, with a search for lower electronic states, 2 runs (108 to 125 atoms): 38 to 99 s each on 16 vCPUs (AMD EPYC, Intel Xeon).", "searches for saddles and their ends with a learned potential, and not DFT (125 atoms): 40 s on one shared H100.", "rev-vdW-DF2 force constants of an adsorbate by finite differences in our DFT code, 3 runs (125 atoms): 603 to 832 s each on 16 vCPUs (AMD EPYC)."]}